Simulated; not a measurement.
{"material": "amorphous Sb₃₀Ge₁₄Se₄₀Te₁₆", "family": "infrared chalcogenide glasses", "design": {"base": "Se", "second": "Sb", "second_percent": 30, "third": "Ge", "third_percent": 14, "fourth": "Te", "fourth_percent": 16}, "nominal_atomic_percent": {"Ge": 14.0, "Sb": 30.0, "Se": 40.0, "Te": 16.0}, "method": "A learned potential (a NEP) cooled 6 melts of about 100 atoms (starting temperature 1200 K) at 0.7 K/ps, under 0.3 GPa, and another, PET-MAD, annealed them. r²SCAN+rVV10 then relaxed each glass's atoms and volume at 0 K. The melts were cooled under a load, which was chosen to bring six trial glasses near their measured densities. So fast a quench leaves more disorder than a real glass has, and the composition may really crystallise or unmix. VASP then calculated the cells in r²SCAN+rVV10 at one k-point, without spin. A cell counts as relaxed if no force is over 0.15 eV/Å. A learned potential proposes how the ions follow a strain or a field, and directions in which it slides are pinned. That can leave one cell's modulus a fifth too high. The moduli are Voigt's averages, an upper bound. Neighbours are counted within 0.4 Å of the sum of their covalent radii but not across four-membered rings, and their means are over the atoms. The mean bond length averages each kind of bond's median. The formation energy is from the elements' crystals and molecules, whose runs had their own cutoff and k-meshes, with no correction. The electrons' responses are plain r²SCAN's. The spectrum is of independent electrons on a finer mesh, with the empty bands raised by HSE06's shift. Tauc's line is fitted where α is 100,000 to 400,000 per cm. The index is at 1550 nm, from that spectrum alone. The index leaves out the defects' absorption, below the Tauc gap or under 0.25 eV in r²SCAN. A nearly gapless cell's index can be a fifth from the others'.", "check_against_measurements": {"summary": "Against measurements on chalcogenide films and glasses, this method's mean error, and its root-mean-square error in a change, were: density 3% low and 4% (32 cases, and 1 with no value); Young's modulus 14% low and 20% (32 cases); index 7% high and 11% (18 cases); dielectric constant κ 4% high and 24% (8 cases, and 2 with no value); Tauc gap 22% low and 29% (27 cases). Over amorphous materials of all sorts, they were 1% high and 2% for 50 bond lengths, and 1% high and 13% for 53 coordination numbers. Between like materials the Tauc gap did no better than predicting no change. There were too few cases to judge dielectric constant κ. No formation energy or thermal conductivity was compared.", "properties": {"density": {"bar": "met", "least_change_taken_as_resolved": "10%"}, "Young's modulus": {"bar": "missed, with an error in a change of 20%, against a bar of 13% and 44% for predicting no change", "least_change_taken_as_resolved": "22%"}, "refractive index": {"bar": "missed, with an error in a change of 11%, against a bar of 3.5% and 22% for predicting no change", "least_change_taken_as_resolved": "13%"}, "mean bond length": {"bar": "missed, with an error in a change of 2.7% among films, against a bar of 2% and 22% for predicting no change", "least_change_taken_as_resolved": "4%"}, "mean coordination number": {"bar": "missed, with an error in a change of 13% (15% among films), against a bar of 10% and 69% for predicting no change", "least_change_taken_as_resolved": "17%"}}, "failed": {"Tauc gap, between like materials": "an error in a change of 29%, against a bar of 9% and 24% for predicting no change"}}, "density_g_per_cm3": {"mean": 5.215, "standard_error": 0.035, "cells": 6}, "youngs_modulus_gpa": null, "refractive_index": null, "static_dielectric_constant": {"mean": 23.372, "standard_error": 3.5, "cells": 2}, "tauc_gap_ev": {"mean": 0.958, "standard_error": 0.078, "cells": 4}, "mean_coordination": {"mean": 2.703, "standard_error": 0.034, "cells": 6}, "mean_bond_length_angstrom": {"mean": 2.652, "standard_error": 0.008, "cells": 6}, "formation_energy_ev_per_atom": {"mean": -0.109, "standard_error": 0.002, "cells": 6}, "reuss_lower_bound_on_youngs_modulus_gpa": null, "neighbours": {"Ge": {"Ge": {"number": 0.286, "median_distance_angstrom": 2.495}, "Sb": {"number": 0.321, "median_distance_angstrom": 2.716}, "Se": {"number": 2.321, "median_distance_angstrom": 2.41}, "Te": {"number": 0.75, "median_distance_angstrom": 2.662}}, "Sb": {"Ge": {"number": 0.15, "median_distance_angstrom": 2.716}, "Sb": {"number": 0.389, "median_distance_angstrom": 2.944}, "Se": {"number": 1.756, "median_distance_angstrom": 2.642}, "Te": {"number": 0.9, "median_distance_angstrom": 2.893}}, "Se": {"Ge": {"number": 0.812, "median_distance_angstrom": 2.41}, "Sb": {"number": 1.317, "median_distance_angstrom": 2.642}}, "Te": {"Ge": {"number": 0.656, "median_distance_angstrom": 2.662}, "Sb": {"number": 1.688, "median_distance_angstrom": 2.893}, "Te": {"number": 0.021, "median_distance_angstrom": 3.114}}}, "spectrum": {"note": "Near and below the gap it includes the defect states that so fast a quench leaves. There one cell's transition can dominate, and so coarse a mesh can exaggerate it. Points that those lowest transitions dominate are left out.", "photon_energy_ev": [1.0, 1.5, 2.0, 2.5, 3.0, 3.5, 4.0], "epsilon_2": [1.438, 4.609, 9.397, 12.634, 14.209, 14.108, 12.983]}, "each_cells_hse06_gap_between_levels_at_gamma_ev": [1.007, 1.043, 0.661, 0.985], "hse06_shift_of_the_spectrum_ev": 0.339, "each_cells_refractive_index": [3.462, 3.448, null, 3.905], "notes_on_the_results": {"why_null": "Values of refractive_index and each_cells_refractive_index that aren't known to be sound are left out. Values of youngs_modulus_gpa and reuss_lower_bound_on_youngs_modulus_gpa that aren't known to be sound are left out.", "remarks": ["Cell 3 gave no response to a field. Its gap in r²SCAN is under 0.25 eV on the spectrum's finer mesh, which is too narrow for a finite field, and its response is left out.", "Cell 4 gave no response to a field. The electrons didn't reach self-consistency.", "HSE06's highest filled and lowest empty levels at Γ may be a defect's.", "HSE06's shift is how much further apart it puts the six levels on each side of the gap, on average, than r²SCAN does.", "Tauc's line is fitted to the cells' mean r²SCAN spectrum of independent electrons, raised by HSE06's shift, where α is 100,000 to 400,000 cm⁻¹.", "The cells that have a spectrum have a mean density of 5.196 g/cm³."]}, "run_times": ["melt and quench on a learned NEP in LAMMPS, and an anneal on PET-MAD-S 1.6, 6 runs (100 atoms): 1,017 to 1,282 s each on 4 vCPUs (AMD EPYC).", "r²SCAN+rVV10 relaxation in VASP, 6 runs (100 atoms): 1,000 to 2,300 s each on 16 vCPUs (AMD EPYC).", "r²SCAN response to a field in VASP, 3 runs (100 atoms): 1,826 to 3,562 s each on 16 vCPUs (AMD EPYC).", "r²SCAN+rVV10 force constants in VASP, 3 runs (100 atoms): 627 to 755 s each on 16 vCPUs (AMD EPYC).", "r²SCAN+rVV10 elastic constants in VASP, 6 runs (100 atoms): 894 to 1,393 s each on 16 vCPUs (AMD EPYC).", "HSE06 levels in VASP, 4 runs (100 atoms): 205 to 322 s each on 16 vCPUs (AMD EPYC, Intel Xeon).", "r²SCAN optical spectrum in VASP, 4 runs (100 atoms): 634 to 826 s each on 16 vCPUs (AMD EPYC, Intel Xeon).", "r²SCAN response to a field in VASP, with no result: 9,199 s on 16 vCPUs (AMD EPYC)."]}